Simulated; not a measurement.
{"material": "amorphous SiO₂/largely crystalline HfO₂ with an oxide layer of 75% Y and 25% Ga", "family": "dipole layers between amorphous silica and largely crystalline hafnia", "design": {"dopant": "Ga", "codopant": "Y", "share": 75}, "added_cations_1e14_per_cm2": {"Ga": 1.81, "Y": 5.44}, "method": "Learned potentials made this structure. NEP89 quenched the two films, and PET-MAD relaxed them, and then, with every mass set to 25 u, melted the middle of the stack at 5000 K, held it at 3200 K for 4.5 ps, cooled it to 1400 K in 9 ps and then to 100 K, and relaxed it. r²SCAN at 500 eV (PAW, Γ point, dipole correction) then relaxed it for up to 12 steps, towards 0.12 eV/Å. Atoms tagged 0 stayed where the potentials put them, and those tagged 2 moved as one body. The undoped stacks' and crystalline oxides' values were calculated beforehand in the DFT code, with the same PAW files. A threshold shift is the vacuum step of a blank, which is the same stack with a layer of HfO₂, less this stack's.", "check_against_measurements": "This method missed its check: for six elements, differences between mean shifts were 0.32 V off, where 0.25 was allowed and predicting no change gives 0.44. That supports a large change's direction, and not its size. The other quantities are unchecked. No measured shift was compared for Ga. Measured with Y alone, in other stacks: −0.14 V for 0.1 nm of its oxide, and −0.22 V for 0.7 nm (Zheng et al., IEEE Transactions on Electron Devices, 2022).", "limits": "There is no silicon channel, gate metal or fixed charge, and the layer was put at the interface by hand. The potentials have no explicit long-range electrostatics. PET-MAD's energies favour large dipoles more than r²SCAN's do, so it probably exaggerates differences between layers. The slab's free faces can set its gap. The melt's height is fixed by an assumed volume for each oxide, which the added thickness mostly repeats.", "note": "This is one small glass. Its step scatters from glass to glass by 0.6 to 1.2 V, depending on the layer, so only the mean of many is a prediction. A state's shares are as the DFT code divides it among the atoms, and another division would give other shares.", "zero_of_the_shifts": "The blank only adds HfO₂ to HfO₂, which should shift nothing, yet its vacuum step lies 0.26 ± 0.05 V from that of the stack with no layer, for an unknown cause. So the zero of these shifts is unsure by about that much, and those from the blank were mostly more negative than the measured ones. This layer's mean shift is negative from the blank and positive from the stack with no layer, so the calculation doesn't show which way it moves a threshold.", "threshold_shift_of_all_cells_V": {"mean": -0.229, "standard_error": 0.067, "cells": 128, "mean_from_the_stack_with_no_layer": 0.036}, "r2SCAN": {"vacuum_step_hafnia_less_silica_eV": -1.508, "slab_gap_eV": 4.209, "highest_filled_state_shares": {"Si": 0.0, "O": 0.93, "Hf": 0.06, "Y": 0.01, "Ga": 0.0}, "lowest_empty_state_shares": {"Si": 0.0, "O": 0.41, "Hf": 0.59, "Y": 0.0, "Ga": 0.0}, "threshold_shift_V": -0.02, "largest_force_left_eV_per_angstrom": 0.103, "dopants": {"Ga": {"effective_coordination_number": 4.01, "oxygen_bond_angstrom": 1.844, "share_of_its_oxygens_on_Si": 0.57, "share_of_its_oxygens_on_Hf": 0.57}, "Y": {"effective_coordination_number": 5.67, "oxygen_bond_angstrom": 2.293, "share_of_its_oxygens_on_Si": 0.36, "share_of_its_oxygens_on_Hf": 0.72}}, "Si_O_Si_bridges": 41, "oxygens_on_one_Si": 14, "O_O_bonds": 0}, "structure_from_the_learned_potentials": {"cell_angstrom": [10.5, 10.5, 29.0], "elements": "Si O O O O O O O O O Si O Si O O Si Si Si O O O O Si O O O O O Si O O Si O O O Si Si O O O O O O O O Si O Si O O Si Si Si O Si Si Si Si O O Si O O Si O O O Si O O Si O O O Hf Hf Hf O O Hf Hf O O O O Hf O O O Hf O O Hf O O O Hf O O Hf Hf Hf O Hf O O O O Hf O Hf O O O Hf Hf O O O O Hf O Hf O Hf O O O O Hf O O O O O O O Hf O O O O Hf Hf Y O O O Ga O O O Ga Y Y O O O Y O O O Y Y", "tags": "10111111100010110000100100100100111111000100100010111111100011001100011121121111111122221112121212122121122122222111212221212212122211211121122211111111111111111111", "positions_angstrom": [[6.393, 3.839, 11.696], [1.604, 3.578, 8.668], [9.056, 1.671, 9.517], [2.144, 4.53, 11.164], [6.591, 4.17, 13.246], [8.072, 9.788, 9.983], [6.444, 0.719, 11.714], [6.007, 4.877, 10.488], [5.541, 9.124, 10.547], [5.848, 6.997, 9.031], [1.526, 3.075, 7.135], [8.261, 9.441, 5.404], [9.181, 2.345, 10.961], [1.726, 1.472, 7.07], [10.463, 3.311, 10.878], [9.957, 6.862, 10.321], [8.939, 3.014, 6.05], [4.393, 4.19, 7.077], [9.164, 0.213, 7.527], [5.529, 4.785, 6.019], [4.017, 0.721, 10.515], [5.599, 0.946, 6.232], [9.341, 0.075, 5.909], [9.905, 6.868, 11.916], [7.541, 5.536, 7.588], [2.897, 3.779, 6.471], [4.622, 10.455, 15.77], [0.413, 10.182, 5.647], [8.28, 0.438, 8.847], [2.084, 6.822, 12.691], [4.138, 5.215, 8.31], [7.196, 8.347, 6.036], [0.225, 5.59, 9.657], [7.566, 9.186, 12.479], [0.913, 0.096, 10.389], [0.58, 0.352, 11.986], [1.368, 9.282, 9.517], [5.089, 2.853, 11.631], [1.435, 9.415, 7.887], [3.192, 10.084, 5.999], [8.231, 4.339, 5.347], [9.6, 1.169, 12.053], [5.116, 2.912, 7.773], [6.744, 0.899, 8.562], [8.437, 6.851, 9.74], [7.1, 5.345, 6.029], [7.702, 2.66, 7.074], [7.386, 6.855, 8.532], [2.898, 8.925, 9.982], [7.171, 6.848, 5.348], [1.004, 4.237, 10.044], [4.943, 5.793, 9.64], [4.852, 1.289, 11.76], [7.817, 3.124, 11.298], [4.247, 9.786, 9.785], [7.742, 8.194, 13.779], [6.921, 9.755, 11.118], [1.708, 10.411, 6.631], [7.702, 8.119, 7.565], [9.097, 1.572, 5.258], [2.715, 4.402, 16.579], [1.272, 8.374, 15.22], [4.488, 10.1, 8.228], [6.295, 1.896, 7.371], [0.29, 8.139, 9.785], [8.668, 9.165, 19.188], [5.653, 8.899, 6.054], [4.717, 10.113, 6.619], [10.487, 3.394, 6.561], [1.097, 0.735, 15.411], [2.979, 5.722, 11.894], [3.866, 6.367, 10.69], [4.708, 5.953, 23.742], [2.75, 3.188, 15.466], [1.777, 7.599, 17.196], [6.147, 9.456, 22.215], [9.451, 0.305, 19.838], [10.326, 7.086, 17.111], [1.112, 1.907, 19.684], [5.403, 0.714, 19.505], [5.147, 8.54, 16.144], [3.866, 8.191, 14.604], [9.67, 3.055, 16.256], [5.235, 6.51, 19.673], [2.266, 5.955, 23.69], [0.896, 2.455, 22.21], [9.959, 9.455, 23.741], [5.032, 0.706, 21.924], [5.343, 6.209, 15.471], [7.867, 1.914, 16.718], [9.206, 8.324, 14.44], [10.281, 7.705, 21.927], [0.345, 7.28, 13.628], [5.033, 7.704, 21.928], [3.904, 5.193, 13.121], [10.282, 4.206, 21.926], [7.235, 7.848, 19.388], [2.266, 2.455, 23.683], [0.037, 5.506, 14.651], [8.813, 4.204, 23.319], [6.15, 2.455, 22.22], [9.693, 5.32, 16.477], [9.959, 5.954, 23.741], [3.639, 7.636, 19.77], [9.653, 0.918, 17.863], [5.032, 4.204, 21.927], [2.308, 0.703, 21.728], [6.551, 7.803, 17.535], [0.898, 5.956, 22.215], [2.266, 9.459, 23.688], [3.56, 4.202, 23.316], [7.517, 2.458, 23.697], [7.56, 4.2, 21.734], [1.521, 9.579, 17.668], [7.811, 3.883, 19.614], [0.036, 2.842, 18.258], [7.56, 0.71, 21.735], [4.116, 4.209, 17.36], [7.559, 7.705, 21.734], [4.707, 9.454, 23.739], [3.56, 0.703, 23.313], [3.761, 1.335, 18.51], [6.147, 5.954, 22.217], [6.694, 8.882, 14.827], [3.561, 7.703, 23.317], [7.517, 9.458, 23.688], [3.68, 9.65, 19.926], [2.31, 4.206, 21.729], [7.58, 5.868, 19.425], [8.812, 7.704, 23.317], [9.961, 2.453, 23.739], [10.281, 0.704, 21.923], [0.629, 9.717, 20.166], [2.014, 6.841, 19.06], [4.708, 2.452, 23.742], [8.401, 0.534, 15.389], [6.962, 3.546, 17.847], [2.159, 0.192, 19.217], [7.517, 5.956, 23.69], [6.166, 9.422, 20.141], [6.479, 0.849, 17.866], [2.31, 7.704, 21.733], [0.897, 9.455, 22.214], [8.813, 0.704, 23.318], [6.487, 0.485, 14.172], [6.193, 2.447, 20.164], [0.756, 9.453, 12.799], [1.572, 1.356, 12.809], [6.776, 5.48, 14.447], [9.503, 4.481, 18.504], [4.39, 0.718, 13.191], [1.336, 4.184, 17.397], [3.733, 6.376, 14.479], [0.835, 2.591, 14.512], [10.128, 9.773, 16.123], [7.326, 6.755, 13.313], [7.796, 5.409, 15.997], [9.071, 2.348, 19.84], [2.547, 10.042, 14.176], [3.857, 7.97, 17.641], [2.6, 5.924, 15.955], [6.372, 2.254, 15.441], [5.93, 5.552, 17.586], [4.544, 2.041, 16.575]]}, "structure_after_r2SCAN": {"cell_angstrom": [10.5, 10.5, 29.0], "elements": "Si O O O O O O O O O Si O Si O O Si Si Si O O O O Si O O O O O Si O O Si O O O Si Si O O O O O O O O Si O Si O O Si Si Si O Si Si Si Si O O Si O O Si O O O Si O O Si O O O Hf Hf Hf O O Hf Hf O O O O Hf O O O Hf O O Hf O O O Hf O O Hf Hf Hf O Hf O O O O Hf O Hf O O O Hf Hf O O O O Hf O Hf O Hf O O O O Hf O O O O O O O Hf O O O O Hf Hf Y O O O Ga O O O Ga Y Y O O O Y O O O Y Y", "tags": "10111111100010110000100100100100111111000100100010111111100011001100011121121111111122221112121212122121122122222111212221212212122211211121122211111111111111111111", "positions_angstrom": [[6.381, 3.822, 11.629], [1.604, 3.578, 8.668], [9.073, 1.666, 9.496], [2.129, 4.517, 11.123], [6.586, 4.107, 13.182], [8.065, 9.775, 9.957], [6.403, 0.712, 11.651], [6.022, 4.89, 10.448], [5.509, 9.108, 10.535], [5.848, 6.997, 9.031], [1.526, 3.075, 7.135], [8.261, 9.441, 5.404], [9.174, 2.348, 10.933], [1.726, 1.472, 7.07], [10.438, 3.339, 10.875], [9.957, 6.834, 10.274], [8.939, 3.014, 6.05], [4.393, 4.19, 7.077], [9.164, 0.213, 7.527], [5.529, 4.785, 6.019], [3.97, 0.711, 10.473], [5.599, 0.946, 6.232], [9.341, 0.075, 5.909], [9.936, 6.774, 11.864], [7.541, 5.536, 7.588], [2.897, 3.779, 6.471], [4.62, 10.385, 15.636], [0.413, 10.182, 5.647], [8.28, 0.438, 8.847], [2.129, 6.772, 12.676], [4.138, 5.215, 8.31], [7.196, 8.347, 6.036], [0.217, 5.578, 9.58], [7.564, 9.2, 12.424], [0.87, 0.091, 10.32], [0.56, 0.334, 11.916], [1.35, 9.265, 9.499], [5.065, 2.86, 11.508], [1.435, 9.415, 7.887], [3.192, 10.084, 5.999], [8.231, 4.339, 5.347], [9.6, 1.179, 12.024], [5.116, 2.912, 7.773], [6.744, 0.899, 8.562], [8.429, 6.846, 9.737], [7.1, 5.345, 6.029], [7.702, 2.66, 7.074], [7.386, 6.855, 8.532], [2.874, 8.904, 9.977], [7.171, 6.848, 5.348], [0.982, 4.235, 10.018], [4.947, 5.793, 9.618], [4.814, 1.308, 11.695], [7.799, 3.108, 11.227], [4.218, 9.77, 9.771], [7.741, 8.135, 13.664], [6.894, 9.751, 11.066], [1.708, 10.411, 6.631], [7.702, 8.119, 7.565], [9.097, 1.572, 5.258], [2.706, 4.356, 16.364], [1.282, 8.324, 15.082], [4.488, 10.1, 8.228], [6.295, 1.896, 7.371], [0.276, 8.122, 9.761], [8.683, 9.085, 18.922], [5.653, 8.899, 6.054], [4.717, 10.113, 6.619], [10.487, 3.394, 6.561], [1.102, 0.735, 15.269], [2.999, 5.684, 11.83], [3.853, 6.374, 10.64], [4.668, 5.856, 23.473], [2.749, 3.171, 15.228], [1.742, 7.519, 17.05], [6.107, 9.359, 21.946], [9.438, 0.228, 19.585], [10.312, 6.988, 16.936], [1.093, 1.822, 19.481], [5.398, 0.62, 19.25], [5.13, 8.47, 15.992], [3.879, 8.184, 14.42], [9.642, 2.995, 16.059], [5.233, 6.344, 19.515], [2.227, 5.858, 23.422], [0.857, 2.358, 21.941], [9.919, 9.357, 23.472], [4.992, 0.608, 21.655], [5.317, 6.211, 15.323], [7.852, 1.844, 16.504], [9.204, 8.217, 14.328], [10.241, 7.608, 21.658], [0.351, 7.169, 13.576], [4.994, 7.607, 21.659], [3.952, 5.135, 13.015], [10.243, 4.108, 21.657], [7.279, 7.762, 19.17], [2.227, 2.358, 23.414], [0.058, 5.358, 14.508], [8.773, 4.106, 23.05], [6.11, 2.357, 21.951], [9.656, 5.234, 16.313], [9.919, 5.857, 23.472], [3.651, 7.52, 19.561], [9.666, 0.836, 17.632], [4.993, 4.106, 21.658], [2.268, 0.605, 21.459], [6.52, 7.72, 17.368], [0.858, 5.858, 21.946], [2.227, 9.361, 23.419], [3.52, 4.105, 23.047], [7.478, 2.36, 23.428], [7.521, 4.103, 21.466], [1.533, 9.505, 17.478], [7.809, 3.798, 19.373], [0.047, 2.755, 18.034], [7.52, 0.613, 21.466], [4.102, 4.148, 17.146], [7.52, 7.607, 21.465], [4.668, 9.357, 23.47], [3.521, 0.606, 23.044], [3.757, 1.243, 18.277], [6.107, 5.856, 21.948], [6.712, 8.797, 14.738], [3.522, 7.606, 23.048], [7.477, 9.361, 23.419], [3.662, 9.543, 19.724], [2.27, 4.109, 21.46], [7.603, 5.784, 19.156], [8.772, 7.607, 23.049], [9.921, 2.356, 23.47], [10.241, 0.607, 21.654], [0.607, 9.628, 19.915], [2.007, 6.719, 18.889], [4.668, 2.355, 23.473], [8.401, 0.473, 15.181], [6.957, 3.472, 17.617], [2.174, 0.112, 19.018], [7.478, 5.858, 23.421], [6.148, 9.313, 19.879], [6.512, 0.748, 17.652], [2.27, 7.607, 21.464], [0.858, 9.358, 21.945], [8.773, 0.607, 23.049], [6.457, 0.38, 14.039], [6.169, 2.352, 19.905], [0.723, 9.439, 12.722], [1.59, 1.338, 12.676], [6.736, 5.481, 14.298], [9.525, 4.396, 18.304], [4.356, 0.761, 13.132], [1.334, 4.098, 17.178], [3.703, 6.374, 14.317], [0.811, 2.591, 14.319], [10.144, 9.747, 15.927], [7.28, 6.73, 13.131], [7.775, 5.391, 15.828], [9.056, 2.263, 19.59], [2.55, 10.019, 14.058], [3.843, 7.86, 17.477], [2.576, 5.889, 15.779], [6.354, 2.174, 15.251], [5.903, 5.479, 17.41], [4.501, 2.0, 16.336]]}, "run_times": ["melt and quench of 2 cells with the learned potential PET-MAD, 64 runs (164 atoms): 2,831 to 5,038 s each on 4 vCPUs (AMD EPYC, Intel Xeon).", "r²SCAN relaxation, 128 runs (164 atoms): 103 to 878 s each on 16 vCPUs (AMD EPYC, Intel Xeon).", "HSE06 single point, 4 runs (164 atoms): 434 to 702 s each on 16 vCPUs (AMD EPYC, Intel Xeon)."]}